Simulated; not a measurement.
{"formula": "Si2ON2", "space_group": "Cmc2_1", "property": "point defect", "of": {"defect": "B on Si's site"}, "method": {"name": "DD-RSH-CAM supercell at one k-point, with the atoms relaxed from where r²SCAN left them after a search in PBEsol, and corrected for its size, with r²SCAN's changes of energy in a larger supercell of 160 atoms", "program": "VASP 6.6.1, with our DFT code for the band gap and the permittivities, and pydefect 0.10.1 for the correction", "known_error": "Four deep acceptors' levels were 0.4 to 1.2 eV deeper than measured; those tests had no larger supercell and no relaxation in the hybrid. This method failed a later check on impurities of many sorts, though it would have passed without the cases in Ge. It missed 6 of 24 measured levels, and we allowed at most a fifth. With each missed one put at a band edge, it was off by 19% of the gap on average, and a guess of mid-gap by 28%. That leaves out 82 more, which it hadn't settled or hadn't been run for. Of the 17 in hosts other than Ge it missed 3, and was off by 14%, against that guess's 25%."}, "notes": ["Charges from +1 to −1 were calculated, in a supercell of 80 atoms whose images lie 10.5 Å apart. There, at one mean-value k-point, away from Γ, VASP relaxed 18 defect structures with PBEsol, and then, with r²SCAN, the best at each charge that the defect held. A relaxation stops, often at its first step in the second functional, once it is predicted to gain under 4 meV more in the first or 8 meV in the second, and that gain is counted. One that runs out of steps may have up to 50 meV left. The size correction (after Kumagai and Oba) uses a static permittivity of 5.3 to 6.4 by axis.", "Each charge's spin was chosen at a k-point that splits degenerate levels, and in PBEsol unless another came close there, so a higher one may be the true one. Only the nearest neighbours are listed, so longer bonds may be left out.", "In our tests on nine oxides of Zn, Cd or main-group metals, DD-RSH-CAM's gap was always wider than the measured one, by 0.7 eV on average. So this gap may be too wide, and levels may lie nearer one edge or both than is given.", "The remaining notes are on the crystal's structure and ground state.", "The gap in r²SCAN is typically 20 to 30% too narrow, by our tests."], "caution": "Some of these results are doubtful; see the notes after them.", "values": {"host_band_gap_eV": 8.13, "stable_charges": [1, 0, -1], "further_charges_may_be_stable": true, "transition_levels": [{"charges": "+1/0", "above_valence_band_eV": 1.29, "below_conduction_band_eV": 6.85}, {"charges": "0/-1", "above_valence_band_eV": 2.25, "below_conduction_band_eV": 5.89}], "capture_of_a_carrier": {"charge_before": 0, "captures": "electron", "zero_phonon_line_eV": 5.89, "relaxation_energy_eV": 1.23, "mean_phonon_energy_meV": 103, "huang_rhys_factor": 11.9, "classical_barrier_to_nonradiative_capture_eV": 4.4, "emission_peak_if_radiative_eV": 4.65, "emission_width_at_300_K_eV": 0.85}}, "structure": {"cell": {"a": 8.885, "b": 5.501, "c": 4.856}, "sites": [["Si", "8b", 0.1768, 0.1506, 0], ["O", "4a", 0, 0.2108, 0.0513], ["N", "8b", 0.2183, 0.1241, 0.6552]], "relaxed_in": "r²SCAN", "starting_structure": "a measured one from the Crystallography Open Database"}, "ground_state": {"method": "r²SCAN", "program": "our DFT code", "energy_above_hull_meV_per_atom": 0, "magnetic_order": "none"}, "notes_on_the_results": {"notes": ["VASP then relaxed the perfect cell and four of the defect's structures in DD-RSH-CAM, on the same lattice. The perfect cell's atoms moved by up to 0.10 Å, which gained 0.27 eV, and the defect's structures were given the same moves beforehand. The valence-band top is the perfect cell's highest level, moved by r²SCAN's step from its k-point to the true top. The gap of 8.13 eV is DD-RSH-CAM's by our DFT code on r²SCAN's structure, less the 0.11 eV by which relaxing narrowed it at the cell's k-point. DD-RSH-CAM's share of exact exchange falls from 100% at short range to 31% at long range, which is the inverse of the crystal's electronic permittivity, and is half way between at 0.3 Å.", "With r²SCAN, VASP also relaxed the states that are stable or nearly so in a larger supercell, of 160 atoms whose images lie 13.2 Å apart, and corrected them likewise. That changed their energies by 0.00 eV at 0 and −0.02 eV at −1. DD-RSH-CAM wasn't run in that cell, and its energies at those charges are given the same changes.", "As the Fermi level rises through the gap, the defect's charge goes from +1 to 0, then −1. (+1/0) lies 1.29 eV above the valence-band top and 6.85 eV below the conduction-band bottom. (0/−1) lies 2.25 eV above the valence-band top and 5.89 eV below the conduction-band bottom.", "Counting from the valence-band top, the study from r²SCAN's energies, in HSE06's gap of 6.6 eV, has (0/−1) at 1.69 eV. That puts (0/−1) 4.92 eV below HSE06's conduction-band bottom. That study's energy at a charge of 0 isn't plain r²SCAN's, whose self-interaction tends to spread a carrier. The trapped hole's energy is taken from its orbital, as calculated in the same structure without that carrier.", "At a charge of −1, it has 1 O at 1.48 Å and 3 N at 1.61 Å, where Si had 1 O at 1.61 Å and 3 N at 1.72 Å. At a charge of 0, with one unpaired electron and 80% of the atoms' spin on one N, it has 1 O at 1.45 Å and 3 N at 1.56 to 1.73 Å, where Si had 1 O at 1.61 Å and 3 N at 1.72 Å. At a charge of +1, with two unpaired electrons and 78% of the atoms' spin on two N, it has 1 O at 1.42 Å and 3 N at 1.55 to 1.65 Å, where Si had 1 O at 1.61 Å and 3 N at 1.72 Å.", "The defect's own relaxation in DD-RSH-CAM gained 0.67 eV at +1, 0.46 eV at 0 and 0.03 eV at −1. With self-interaction taken out, the study in r²SCAN traps a hole 1.69 eV from the valence-band top, at a charge of 0. Methods can differ by half an eV or more on such a carrier, even on one structure.", "At a charge of 0 the defect can capture an electron from the conduction-band bottom, which frees 5.89 eV. The atoms then move, by 1.1 amu^½ Å in mass-weighted distance, and give 1.23 eV to phonons, so the emission peaks at 4.65 eV. Of that relaxation, 0.30 eV is the correction for the cell's size, mostly for the ions' polarisation beyond it. The motion and its forces are only those within the cell. By the forces that set off that motion, the phonons' mean energy is 103 meV, and so the Huang–Rhys factor is 12. That makes the band 0.84 eV wide at half its height in the cold, and 0.85 eV at 300 K. The two states' parabolas cross 4.4 eV up, which is the classical barrier to capture without light. Any error in DD-RSH-CAM's gap passes into these energies. Stiff modes rule the phonons' mean energy, so the Huang–Rhys factor is a lower bound. This hybrid's light wasn't checked against measurement.", "No starting structure put a second hole into the first one's distortion, so a state with two may lie lower than any here, which would deepen its level or add one.", "The functionals r²SCAN, HSE06 and DD-RSH-CAM agree that this defect can turn negative (an acceptor level), but not on whether it can also turn positive (a donor level): in r²SCAN it is stable at a charge of 0 and −1; in HSE06 and DD-RSH-CAM at +1, 0 and −1. A level counts here however deep it is, and needn't dope the crystal. In r²SCAN a state at a disputed charge isn't counted, so that difference may not be real. Further charges may be stable in each. Of the levels that can be compared, (+1/0) differs most: HSE06 and DD-RSH-CAM put it 3% and 16% of the way up their gaps, and differ by 13% of the gap. These results aren't independent: each hybrid starts from r²SCAN's structures and spins and tries no other charge, and r²SCAN takes HSE06's band edges.", "Across a series of dopants on Si's site in this crystal, r²SCAN, HSE06 and DD-RSH-CAM mostly agree on the trend of the levels that all three give as values. Among 9 dopants, 36 pairs of those levels have the same charges and lie at least 5% of the gap apart in some functional, and all three put 34 of these pairs in the same order. That leaves out any level that one of them doesn't settle, on which they may agree less. On whether a dopant can turn positive, negative, both or neither anywhere in the gap, they agree for 6 of the 7 whose stable charges all three give."]}, "run_times": {"this_property": ["Our DFT code, r²SCAN DFPT permittivity and Born charges with their ground state (10 atoms, 72 k-points, further k-points of its own for the field's response): 9 s on 4 vCPUs (AMD EPYC).", "Our DFT code, RPA@r²SCAN dielectric matrix at one q-point with its ground state (10 atoms, 6 k-points, 1,065 empty bands, 150 eV screening cutoff): 17 s on 16 vCPUs (AMD EPYC).", "Our DFT code, DD-RSH-CAM single point (10 atoms, 60 k-points): 16 s on 16 vCPUs (AMD EPYC).", "Our DFT code, DD-RSH-CAM's screened stand-in single point with band energies (10 atoms, 60 k-points, bands at 2 k-points): 23 s on 16 vCPUs (AMD EPYC).", "Our DFT code, r²SCAN single point (10 atoms, 72 k-points): 4 s on 4 vCPUs (AMD EPYC).", "Our DFT code, HSE06 single point with band energies (10 atoms, 60 k-points, bands at 2 k-points): 28 s on 16 vCPUs (AMD EPYC).", "Our DFT code, r²SCAN single point with band energies (10 atoms, 180 k-points, bands at 4 k-points): 5 s on 4 vCPUs (AMD EPYC).", "Our DFT code, r²SCAN DFPT Γ-point phonons, permittivity and Born charges with their ground state (10 atoms, 72 k-points, further k-points of its own for the field's response): 14 s on 16 vCPUs (AMD EPYC).", "pydefect, finite-size charge corrections, 30 runs: 1 to 4 s each on 4 vCPUs, summing to 67 s.", "Its runs, timed or not, include those on the perfect crystal, and the semilocal search for the defect's structures."]}}